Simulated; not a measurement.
{"formula": "VFe2Rh3", "space_group": "Cmmm", "property": "Bader charges", "method": {"name": "r²SCAN, with Bader's analysis of the density", "program": "our DFT code", "known_error": "In our tests on over 100 crystals, our DFT code's and VASP's mean charges of an element differed by 0.01 e in the median, and by about 0.3 e at most, in perchlorates, where our DFT code's match a calculation with all the electrons."}, "notes": ["Sites are numbered by element in the order of the structure's list, and are given only where an element's atoms differ by 0.05 e or more.", "A Bader charge is not an oxidation state: in a salt it's usually smaller, and in an alloy it also counts how the atoms share the space.", "Our own script averages the atoms' charges, and gives any maximum of the density on a bond between two like atoms of a non-metal or metalloid to those atoms.", "Electrons between the atoms, as in an electride, count as an atom's unless the density has a maximum there.", "The remaining notes are on the crystal's structure and ground state.", "r²SCAN puts the magnetic metals Cr, Fe and Co too low in energy beside many of their compounds, so one that has been made can seem unstable, most of all where that element is among its competing phases.", "r²SCAN can give a metal moments that are too large, or that the real one lacks, and can choose the wrong order."], "structure": {"cell": {"a": 3.965, "b": 11.842, "c": 6.848}, "sites": [["V", "4i", 0, 0.3429, 0], ["Fe", "2a", 0, 0, 0], ["Fe", "2d", 0, 0, 0.5], ["Fe", "4j", 0, 0.3293, 0.5], ["Rh", "4l", 0, 0.5, 0.262], ["Rh", "8n", 0, 0.168, 0.2441]], "relaxed_in": "r²SCAN", "starting_structure": "a calculated one from the Alexandria database"}, "values": {"mean_charges_e": {"V": 1.19, "Fe": 0.58, "Rh": -0.79}, "charges_of_unlike_sites_e": {"Fe1": 0.41, "Fe2": 0.65, "Fe3": 0.63}, "mean_basin_volumes_Å3": {"V": 9.5, "Fe": 10.5, "Rh": 16.6}}, "ground_state": {"method": "r²SCAN", "program": "our DFT code", "energy_above_hull_meV_per_atom": 50, "magnetic_order": "ferrimagnetic"}, "run_times": {"this_property": ["Our DFT code, r²SCAN single point with Bader charges (12 atoms, 540 k-points, spin-polarised): 82 s on 16 vCPUs (Intel Xeon)."]}}